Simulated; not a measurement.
{"property": "migration barrier of a dopant or an impurity", "host": "Cu2O", "host_structure": "cuprite", "guest": "N", "defect": "interstitial N", "charge": -1, "unpaired_electrons": 0, "choice_of_charge": "A rough first look in r²SCAN tried the charges +3, +1, −1 and −3, and set aside +3 and −3, for which it had no lowest form that held its carriers. This one was taken as the lowest of the rest over part of the gap. It needn't be the stable one at a given Fermi level.", "definition": "The highest point of the lowest path that was found on which the guest can travel without end in at least one direction, counted from the defect's lowest form (a form is a relaxed local minimum), at a fixed charge and spin. As for diffusion in equilibrium, the path needn't pass through that form, though a guest that starts there has to get out of it first. The guest may take a host atom's site while that atom stays beside it (within 3.3 Å for the lowest form, unless the path has a lower one, and about 4.7 Å on the way, or 0.3 Å more in the larger cell). It leaves out the energy to form the defect, and any trapping at others.", "method": "Plane-wave PAW DFT in our DFT code, on the host's r²SCAN lattice, with the supercell fixed and all atoms free. Forms were relaxed from many starts and joined by climbing-image elastic bands, in r²SCAN at 420 eV, in 96 sites with one mean-value k-point. The search then went on from its low forms and hops in 192 sites with one mean-value k-point. In all it took 306 relaxations and 266 bands in r²SCAN. r²SCAN's barrier is from single points on the deciding structures, at 520 eV with 2×2×2 k-points. HSE06's adds to each of those the change from r²SCAN to HSE06 in the 96-site cell, where both relaxed the forms and the bands. HSE06 had no search of its own. The barrier has no spin polarisation. Single points at 420 eV, with the searches' k-points, then tested the lowest form and the highest saddle against r²SCAN's triplet and, if that lay under 2.5 eV above, against a start with opposite spins. Warnings about magnetism can come from those. A charged cell has a uniform background, and no correction, which would nearly cancel in a barrier. There is no zero-point, thermal, spin–orbit or added dispersion term.", "known_errors": "Against measured barriers of interstitials, r²SCAN missed 13 in covalent semiconductors, mostly silicon, by 0.11 eV on average (at worst 0.75 too low); 5 of H, Li and He in TiO₂, SnO₂ and In₂O₃ by 0.42 eV on average (at worst 1.15 too low); and 10 loosely measured ones, most in nitrides, by 0.43 eV on average (at worst 1.15 too low). HSE06 did about as well. None was of a halogen or in HfO₂, ZrO₂ or Al₂O₃, and a measured barrier can include trapping or be along a harder direction. The search can miss a lower form or path. A second one, with other random starts and twice the effort, moved 3 of 97 barriers by over 0.1 eV. VASP, on the same structures, came within 0.02 eV of 18 r²SCAN barriers of closed-shell defects in hosts with a gap, on average, and 0.11 at worst.", "doubts": ["Some of these results are doubtful; see the notes after them."], "migration_barrier_eV": {"r2SCAN": 1.2, "HSE06": 1.17}, "r2SCAN_barrier_is_for_travel": "in all three dimensions", "directions": {"about": "These are r²SCAN's as relaxed, and those by extent count from form A. Directions and planes are in the conventional cell, and stand for their equivalents, which together may span more dimensions than one path does. All but the lowest had a lighter search, and so are upper bounds.", "r2SCAN_barriers_by_extent_of_travel_eV": {"in all three dimensions": 1.23}, "if_it_never_rests_on_a_host_site": {"r2SCAN_barrier_eV": 0.58, "from_a_form_whose_r2SCAN_energy_is_eV": 0.69, "which_is": "N between the sites, with a displaced O atom 2.7 Å from it. Nearest to the guest are 5 Cu at 1.83 to 2.04 Å."}}, "path": {"about": "Structures and energies here are r²SCAN's as relaxed, before the final single points, and energies count from form A. A letter stands for all of a form's copies by symmetry, and a hop may be taken either way. Up to five of the lowest forms are listed, with those on the path. Other atoms than those named may lie well off their sites.", "forms": {"A": {"r2SCAN_energy_eV": 0.0, "is": "N 0.5 Å from a site of O, with a displaced O atom 2.6 Å from it. Nearest to the guest are 4 Cu at 1.78 to 1.84 Å."}, "B": {"r2SCAN_energy_eV": 0.22, "is": "N on a site of O, with a displaced O atom 2.7 Å from it. Nearest to the guest are 4 Cu at 1.79 to 1.83 Å."}, "C": {"r2SCAN_energy_eV": 0.24, "is": "N 0.6 Å from a site of O, with a displaced O atom 2.6 Å from it. Nearest to the guest are 4 Cu at 1.78 to 1.85 Å."}, "D": {"r2SCAN_energy_eV": 0.3, "is": "N on a site of O, with a displaced O atom 2.7 Å from it. Nearest to the guest are 4 Cu at 1.79 to 1.84 Å."}, "E": {"r2SCAN_energy_eV": 0.41, "is": "N on a site of O, with a displaced O atom 2.7 Å from it. Nearest to the guest are 4 Cu at 1.79 to 1.84 Å."}, "F": {"r2SCAN_energy_eV": 0.69, "is": "N between the sites, with a displaced O atom 2.7 Å from it. Nearest to the guest are 5 Cu at 1.83 to 2.04 Å."}, "G": {"r2SCAN_energy_eV": 0.82, "is": "N between the sites. Nearest to the guest are 4 Cu at 1.78 to 2.01 Å."}, "H": {"r2SCAN_energy_eV": 1.15, "is": "N between the sites. Nearest to the guest are 4 Cu at 1.81 to 1.89 Å."}}, "hops": [{"hop": 1, "between": ["A", "E"], "largest_moves": "O by 1.6 Å and N by 0.5 Å", "r2SCAN_energies_along_it_eV": [0.0, 0.15, 0.42, 0.45, 0.44, 0.43]}, {"hop": 2, "between": ["B", "E"], "largest_moves": "Cu by 0.9 Å", "r2SCAN_energies_along_it_eV": [0.22, 0.24, 0.33, 0.44, 0.41]}, {"hop": 3, "between": ["G", "B"], "largest_moves": "O by 1.5 Å and N by 1.5 Å", "r2SCAN_energies_along_it_eV": [0.87, 0.97, 0.93, 0.89, 0.85, 0.83, 0.73, 0.51, 0.3, 0.25]}, {"hop": 4, "between": ["G", "F"], "largest_moves": "Cu by 1.3 Å", "r2SCAN_energies_along_it_eV": [0.87, 0.95, 0.82, 0.71, 0.69]}, {"hop": 5, "between": ["F", "H"], "largest_moves": "O by 1.1 Å, Cu by 1.0 Å and N by 0.9 Å", "r2SCAN_energies_along_it_eV": [0.69, 0.76, 1.11, 1.23, 1.19, 1.17, 1.15], "is_the_highest": true}], "a_sequence_of_hops_that_repeats": [1, 2, 3, 4, 5, 5, 4, 3, 2, 1], "at_the_highest_saddle": "Nearest to the guest are 4 Cu at 1.81 to 1.94 Å."}, "other_spins_with_energies_over_this_lowest_form": [{"unpaired_electrons": 2, "lowest_form_eV": {"r2SCAN": 0.0, "HSE06": -0.26}, "top_of_its_path_eV": {"r2SCAN": 1.31, "HSE06": 1.05}}], "r2SCAN_as_relaxed_by_sites_in_the_supercell_eV": {"96": 1.18, "192": 1.23, "96, for the larger cell's form and saddle": 1.28}, "structures": {"about": "The cells are the host's r²SCAN ones. The atoms are those within 4.5 Å of the guest, in Å from it, as r²SCAN relaxed them. The saddle needn't lie beside the lowest form.", "space_group": "Pn-3m (224)", "conventional_cell_ang": [[4.246, 0.0, 0.0], [0.0, 4.246, 0.0], [0.0, 0.0, 4.246]], "supercell_ang": [[8.491, 8.491, 8.491], [-8.491, 8.491, -8.491], [-8.491, 8.491, 8.491]], "lowest_form": ["N 0.00 0.00 0.00", "Cu -1.14 -1.15 -0.75", "Cu 1.14 1.15 -0.75", "Cu -0.96 0.96 1.24", "Cu 0.96 -0.96 1.24", "O 0.00 0.01 2.63", "Cu 1.07 -1.08 -2.71", "Cu -1.07 1.08 -2.71", "Cu 3.12 -1.03 -0.54", "Cu -3.12 1.03 -0.54", "Cu 1.03 -3.13 -0.54", "Cu -1.03 3.13 -0.54", "O 2.14 -2.15 -1.65", "O -2.14 2.15 -1.65", "O -2.28 -2.29 -1.65", "O 2.28 2.29 -1.64", "Cu -3.14 -1.09 1.67", "Cu -1.09 -3.14 1.67", "Cu 3.14 1.09 1.67", "Cu 1.09 3.14 1.67", "O 0.00 0.00 -3.75", "O -2.03 2.03 2.47", "O 2.03 -2.03 2.47", "O -2.07 -2.07 2.80", "O 2.08 2.08 2.81", "O -4.16 -0.06 0.53", "O 4.17 0.06 0.53", "O 0.06 4.17 0.53", "O -0.06 -4.17 0.53", "Cu -1.02 -1.01 3.99", "Cu 1.02 1.02 3.99", "Cu -3.27 -1.13 -2.67", "Cu 3.27 1.13 -2.67", "Cu -1.13 -3.27 -2.68", "Cu 1.13 3.27 -2.68"], "highest_saddle": ["N 0.00 0.00 0.00", "Cu 1.19 -1.30 -0.40", "Cu -1.14 -1.34 0.51", "Cu -1.33 0.74 -1.10", "Cu 0.88 0.59 1.62", "O -0.66 -0.03 -2.63", "O -0.15 -0.56 2.65", "O 2.05 1.71 0.62", "O -2.28 1.72 0.26", "Cu 1.01 2.70 -0.55", "Cu 1.11 0.48 -2.73", "Cu 3.03 0.64 -0.55", "Cu -1.24 2.71 1.42", "O 2.23 -2.74 0.24", "Cu -3.26 0.63 1.37", "O -2.41 -2.71 0.48", "Cu -1.42 -1.60 -3.01", "Cu 3.18 -1.67 1.41", "Cu -1.16 0.54 3.65", "Cu -3.44 -1.65 -0.64", "Cu -1.32 -3.74 -0.60", "O -0.09 3.67 -1.69", "Cu 1.08 -3.67 1.35", "Cu 0.95 -1.54 3.68", "Cu -1.28 2.79 -2.80", "Cu 3.01 -1.47 -2.68", "Cu -3.37 2.77 -0.75", "O 4.12 -0.42 -1.63", "Cu -3.40 0.69 -2.81", "O -0.14 3.67 2.55", "Cu 3.13 2.74 1.65"]}, "notes_on_the_results": {"doubts": ["At the lowest form the closed shell isn't the lowest electronic state. With opposite spins free to part, and no net moment, a single point is lower in HSE06, on r²SCAN's structure in the smaller cell, by 0.23 eV; in HSE06, at its own lowest form in the smaller cell, by 0.23 eV. At the highest saddle the closed shell isn't the lowest electronic state. With opposite spins free to part, and no net moment, a single point is lower in HSE06, on r²SCAN's structure in the smaller cell, by 0.17 eV; in HSE06, at its own highest saddle in the smaller cell, by 0.17 eV. The barrier as calculated is the closed shell's, and the falls at the two places would partly cancel in it.", "In HSE06 the form with 2 unpaired electrons is 0.26 eV lower, and its own barrier is 1.32 eV."]}, "warnings_in_any_run_including_those_set_aside": {"cutoff_below_recommended": "The cutoff of 420 eV is below the recommended 500 eV.", "neb_end_point": "The last end point has a residual force of 0.0559 eV/Å, so the barrier from this end point is underestimated.", "barrier_in_doubt": "The path is highest at an end point, so it has no barrier, to the accuracy of force_tolerance.", "changed_spin": "The magnetic moment of an atom or the cell changed by 0.1 Bohr magnetons between two SCF runs.", "lost_moment": "An atom or the cell lost its initial magnetic moment.", "neb_electronic_states": "The barrier may be based on energies from two different electronic states.", "changed_order": "The magnetic order differs from the initial order or from that of an earlier SCF run.", "changed_orbitals": "An atom's p, d or f electrons moved to other orbitals or atoms between two SCF runs."}, "run_times": ["a first look at one charge, with several r²SCAN relaxations side by side, in our DFT code (97 atoms): 668 s on 16 vCPUs (AMD EPYC).", "a stretch of the search, which is many r²SCAN relaxations and elastic bands, in our DFT code, 23 runs (97 to 193 atoms): 1,475 to 8,111 s each on 16 vCPUs (AMD EPYC).", "r²SCAN single point, in our DFT code, 6 runs (97 atoms): 22 to 53 s each on 16 vCPUs (AMD EPYC).", "r²SCAN single point, at the higher cutoff and on the finer mesh, in our DFT code, 8 runs (193 atoms): 307 to 683 s each on 16 vCPUs (AMD EPYC).", "relaxations in r²SCAN and then in HSE06, in our DFT code, 3 runs (97 atoms): 239 to 657 s each on 16 vCPUs (AMD EPYC).", "elastic bands in r²SCAN and then in HSE06, with their ends' relaxations, in our DFT code, 5 runs (97 atoms): 1,080 to 2,810 s each on 16 vCPUs (AMD EPYC).", "HSE06 single point, in our DFT code, 2 runs (97 atoms): 178 to 317 s each on 16 vCPUs (AMD EPYC).", "r²SCAN single points that test a closed shell against spin-polarised states, in our DFT code (193 atoms): 1,206 s on 16 vCPUs (AMD EPYC).", "r²SCAN and HSE06 single points that test a closed shell against spin-polarised states, in our DFT code, 2 runs (97 atoms): 945 to 1,282 s each on 16 vCPUs (AMD EPYC).", "a stretch of the search, which is many r²SCAN relaxations and elastic bands, in our DFT code, 5 runs (193 atoms): 6,186 to 8,667 s each on 32 vCPUs (AMD EPYC)."]}